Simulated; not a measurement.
{"series": "Ions by the loss of Br from InBr2X, in the gas", "what_changes": "the ligand X", "about": "These values are gathered from the members' own records, and the series may have further members that aren't given here. A pair of members is compared in the methods that have both. The methods disagree on it if two put it in opposite orders, each by more than any stated margin, and it's otherwise too close to tell if one is within that margin. Signs are counted likewise. A percentage is null where the mean size is within the margin. Agreement between methods doesn't show that they're right.", "quantities": [{"quantity": "the threshold at 0 K of dissociative attachment, with the electron on what is lost, in eV", "methods_and_checks": ["A threshold is the least energy that an electron has to bring for the parts at rest, with no barrier or resonance calculated, and a negative one means that the step gives out energy. Single points in PySCF, in a triple-zeta basis with diffuse functions (quadruple zeta for CCSD(T)), on ωB97X-D3(BJ) structures, with a shared spin–orbit shift and, unless the value is vertical, zero-point energy. A member may never have been made. Each ion has the lowest form that any start reached. Other isomers weren't searched for, and may lie lower. Thresholds of attachment aren't checked against measurements."], "members": [{"member": "e⁻ + InHBr2 → InHBr + Br⁻ (X = H)", "ωB97M-V": 0.13, "PBE0-D3(BJ)": 0.1, "r²SCAN-D4": 0.04, "B2GP-PLYP-D3(BJ)": 0.15, "CCSD(T)": 0.13}, {"member": "e⁻ + InMeBr2 → InMeBr + Br⁻ (X = Me)", "ωB97M-V": 0.15, "PBE0-D3(BJ)": 0.13, "r²SCAN-D4": 0.07, "B2GP-PLYP-D3(BJ)": 0.17, "CCSD(T)": 0.16}, {"member": "e⁻ + InFBr2 → InFBr + Br⁻ (X = F)", "ωB97M-V": -0.15, "PBE0-D3(BJ)": -0.17, "r²SCAN-D4": -0.22, "B2GP-PLYP-D3(BJ)": -0.12, "CCSD(T)": -0.11}, {"member": "e⁻ + InClBr2 → InClBr + Br⁻ (X = Cl)", "ωB97M-V": -0.12, "PBE0-D3(BJ)": -0.14, "r²SCAN-D4": -0.19, "B2GP-PLYP-D3(BJ)": -0.1, "CCSD(T)": -0.1}, {"member": "e⁻ + InBr3 → InBr2 + Br⁻ (X = Br)", "ωB97M-V": -0.13, "PBE0-D3(BJ)": -0.16, "r²SCAN-D4": -0.21, "B2GP-PLYP-D3(BJ)": -0.12, "CCSD(T)": -0.11}, {"member": "e⁻ + InBr2I → InBrI + Br⁻ (X = I)", "ωB97M-V": -0.15, "PBE0-D3(BJ)": -0.17, "r²SCAN-D4": -0.23, "B2GP-PLYP-D3(BJ)": -0.14, "CCSD(T)": -0.13}], "agreement": {"margin": 0.05, "all methods": {"on_each_member's_sign": {"agree": 5, "disagree": 0, "too_close_to_tell": 1}, "on_each_pair's_order": {"agree": 8, "disagree": 0, "too_close_to_tell": 7}}, "PBE0-D3(BJ) against ωB97M-V": {"on_each_member's_sign": {"agree": 6, "disagree": 0}, "on_each_pair's_order": {"agree": 8, "disagree": 0, "too_close_to_tell": 7}, "mean_difference": -0.0233, "mean_absolute_difference_as_percent_of_the_mean_size": 16.9, "mean_absolute_difference_in_changes_between_members_as_percent_of_their_mean_size": 3.4}, "r²SCAN-D4 against ωB97M-V": {"on_each_member's_sign": {"agree": 5, "disagree": 0, "too_close_to_tell": 1}, "on_each_pair's_order": {"agree": 8, "disagree": 0, "too_close_to_tell": 7}, "mean_difference": -0.0783, "mean_absolute_difference_as_percent_of_the_mean_size": 56.6, "mean_absolute_difference_in_changes_between_members_as_percent_of_their_mean_size": 5.5}, "B2GP-PLYP-D3(BJ) against ωB97M-V": {"on_each_member's_sign": {"agree": 6, "disagree": 0}, "on_each_pair's_order": {"agree": 8, "disagree": 0, "too_close_to_tell": 7}, "mean_difference": 0.0183, "mean_absolute_difference_as_percent_of_the_mean_size": 13.3, "mean_absolute_difference_in_changes_between_members_as_percent_of_their_mean_size": 5.5}, "CCSD(T) against ωB97M-V": {"on_each_member's_sign": {"agree": 6, "disagree": 0}, "on_each_pair's_order": {"agree": 8, "disagree": 0, "too_close_to_tell": 7}, "mean_difference": 0.0183, "mean_absolute_difference_as_percent_of_the_mean_size": 13.3, "mean_absolute_difference_in_changes_between_members_as_percent_of_their_mean_size": 9.8}}}, {"quantity": "the threshold at 0 K of dissociative ionisation, in eV", "methods_and_checks": ["A threshold is the least energy that an electron has to bring for the parts at rest, with no barrier or resonance calculated, and a negative one means that the step gives out energy. Single points in PySCF, in a triple-zeta basis with diffuse functions (quadruple zeta for CCSD(T)), on ωB97X-D3(BJ) structures, with a shared spin–orbit shift and, unless the value is vertical, zero-point energy. A member may never have been made. Each ion has the lowest form that any start reached. Other isomers weren't searched for, and may lie lower. The check that follows covers only the members that are marked as within it. On 16 measured thresholds of dissociative ionisation (of halomethanes, three hydrides and three carbonyls), ωB97M-V is off by a mean of 0.25 eV (2.1%), which passes the limit of 3% that was set beforehand, as do its trends."], "members": [{"member": "e⁻ + InHBr2 → InHBr⁺ + Br + 2 e⁻ (X = H)", "ωB97M-V": 10.59, "PBE0-D3(BJ)": 10.64, "r²SCAN-D4": 10.74, "B2GP-PLYP-D3(BJ)": 10.62, "CCSD(T)": 10.65}, {"member": "e⁻ + InMeBr2 → InMeBr⁺ + Br + 2 e⁻ (X = Me)", "ωB97M-V": 10.2, "PBE0-D3(BJ)": 10.22, "r²SCAN-D4": 10.32, "B2GP-PLYP-D3(BJ)": 10.21, "CCSD(T)": 10.26}, {"member": "e⁻ + InFBr2 → InFBr⁺ + Br + 2 e⁻ (X = F)", "ωB97M-V": 11.39, "PBE0-D3(BJ)": 11.44, "r²SCAN-D4": 11.54, "B2GP-PLYP-D3(BJ)": 11.45, "CCSD(T)": 11.48}, {"member": "e⁻ + InClBr2 → InClBr⁺ + Br + 2 e⁻ (X = Cl)", "ωB97M-V": 11.05, "PBE0-D3(BJ)": 11.1, "r²SCAN-D4": 11.21, "B2GP-PLYP-D3(BJ)": 11.09, "CCSD(T)": 11.13}, {"member": "e⁻ + InBr3 → InBr2⁺ + Br + 2 e⁻ (X = Br)", "ωB97M-V": 10.9, "PBE0-D3(BJ)": 10.94, "r²SCAN-D4": 11.05, "B2GP-PLYP-D3(BJ)": 10.92, "CCSD(T)": 10.96}, {"member": "e⁻ + InBr2I → InBrI⁺ + Br + 2 e⁻ (X = I)", "ωB97M-V": 10.67, "PBE0-D3(BJ)": 10.7, "r²SCAN-D4": 10.8, "B2GP-PLYP-D3(BJ)": 10.65, "CCSD(T)": 10.71}], "agreement": {"margin": 0.05, "all methods": {"on_each_member's_sign": {"agree": 6, "disagree": 0}, "on_each_pair's_order": {"agree": 14, "disagree": 0, "too_close_to_tell": 1}}, "PBE0-D3(BJ) against ωB97M-V": {"on_each_member's_sign": {"agree": 6, "disagree": 0}, "on_each_pair's_order": {"agree": 15, "disagree": 0}, "mean_difference": 0.04, "mean_absolute_difference_as_percent_of_the_mean_size": 0.4, "mean_absolute_difference_in_changes_between_members_as_percent_of_their_mean_size": 2.9}, "r²SCAN-D4 against ωB97M-V": {"on_each_member's_sign": {"agree": 6, "disagree": 0}, "on_each_pair's_order": {"agree": 15, "disagree": 0}, "mean_difference": 0.143, "mean_absolute_difference_as_percent_of_the_mean_size": 1.3, "mean_absolute_difference_in_changes_between_members_as_percent_of_their_mean_size": 3.4}, "B2GP-PLYP-D3(BJ) against ωB97M-V": {"on_each_member's_sign": {"agree": 6, "disagree": 0}, "on_each_pair's_order": {"agree": 14, "disagree": 0, "too_close_to_tell": 1}, "mean_difference": 0.0233, "mean_absolute_difference_as_percent_of_the_mean_size": 0.3, "mean_absolute_difference_in_changes_between_members_as_percent_of_their_mean_size": 6.6}, "CCSD(T) against ωB97M-V": {"on_each_member's_sign": {"agree": 6, "disagree": 0}, "on_each_pair's_order": {"agree": 15, "disagree": 0}, "mean_difference": 0.065, "mean_absolute_difference_as_percent_of_the_mean_size": 0.6, "mean_absolute_difference_in_changes_between_members_as_percent_of_their_mean_size": 4.1}}}, {"quantity": "the threshold at 0 K of dissociative attachment, with the electron on what remains, in eV", "methods_and_checks": ["A threshold is the least energy that an electron has to bring for the parts at rest, with no barrier or resonance calculated, and a negative one means that the step gives out energy. Single points in PySCF, in a triple-zeta basis with diffuse functions (quadruple zeta for CCSD(T)), on ωB97X-D3(BJ) structures, with a shared spin–orbit shift and, unless the value is vertical, zero-point energy. A member may never have been made. Each ion has the lowest form that any start reached. Other isomers weren't searched for, and may lie lower. Thresholds of attachment aren't checked against measurements."], "members": [{"member": "e⁻ + InHBr2 → InHBr⁻ + Br (X = H)", "ωB97M-V": 1.11, "PBE0-D3(BJ)": 1.2, "r²SCAN-D4": 1.24, "B2GP-PLYP-D3(BJ)": 1.16, "CCSD(T)": 1.1}, {"member": "e⁻ + InMeBr2 → InMeBr⁻ + Br (X = Me)", "ωB97M-V": 1.21, "PBE0-D3(BJ)": 1.33, "r²SCAN-D4": 1.36, "B2GP-PLYP-D3(BJ)": 1.25, "CCSD(T)": 1.19}, {"member": "e⁻ + InFBr2 → InFBr⁻ + Br (X = F)", "ωB97M-V": -0.16, "PBE0-D3(BJ)": -0.06, "r²SCAN-D4": -0.02, "B2GP-PLYP-D3(BJ)": -0.17, "CCSD(T)": -0.16}, {"member": "e⁻ + InClBr2 → InClBr⁻ + Br (X = Cl)", "ωB97M-V": -0.19, "PBE0-D3(BJ)": -0.09, "r²SCAN-D4": -0.06, "B2GP-PLYP-D3(BJ)": -0.2, "CCSD(T)": -0.2}, {"member": "e⁻ + InBr3 → InBr2⁻ + Br (X = Br)", "ωB97M-V": -0.2, "PBE0-D3(BJ)": -0.1, "r²SCAN-D4": -0.07, "B2GP-PLYP-D3(BJ)": -0.21, "CCSD(T)": -0.22}, {"member": "e⁻ + InBr2I → InBrI⁻ + Br (X = I)", "ωB97M-V": -0.21, "PBE0-D3(BJ)": -0.11, "r²SCAN-D4": -0.08, "B2GP-PLYP-D3(BJ)": -0.2, "CCSD(T)": -0.21}], "agreement": {"margin": 0.05, "all methods": {"on_each_member's_sign": {"agree": 5, "disagree": 0, "too_close_to_tell": 1}, "on_each_pair's_order": {"agree": 9, "disagree": 0, "too_close_to_tell": 6}}, "PBE0-D3(BJ) against ωB97M-V": {"on_each_member's_sign": {"agree": 6, "disagree": 0}, "on_each_pair's_order": {"agree": 9, "disagree": 0, "too_close_to_tell": 6}, "mean_difference": 0.102, "mean_absolute_difference_as_percent_of_the_mean_size": 19.8, "mean_absolute_difference_in_changes_between_members_as_percent_of_their_mean_size": 1.4}, "r²SCAN-D4 against ωB97M-V": {"on_each_member's_sign": {"agree": 5, "disagree": 0, "too_close_to_tell": 1}, "on_each_pair's_order": {"agree": 9, "disagree": 0, "too_close_to_tell": 6}, "mean_difference": 0.135, "mean_absolute_difference_as_percent_of_the_mean_size": 26.3, "mean_absolute_difference_in_changes_between_members_as_percent_of_their_mean_size": 1.2}, "B2GP-PLYP-D3(BJ) against ωB97M-V": {"on_each_member's_sign": {"agree": 6, "disagree": 0}, "on_each_pair's_order": {"agree": 9, "disagree": 0, "too_close_to_tell": 6}, "mean_difference": 0.0117, "mean_absolute_difference_as_percent_of_the_mean_size": 4.2, "mean_absolute_difference_in_changes_between_members_as_percent_of_their_mean_size": 4.2}, "CCSD(T) against ωB97M-V": {"on_each_member's_sign": {"agree": 6, "disagree": 0}, "on_each_pair's_order": {"agree": 9, "disagree": 0, "too_close_to_tell": 6}, "mean_difference": -0.01, "mean_absolute_difference_as_percent_of_the_mean_size": 1.9, "mean_absolute_difference_in_changes_between_members_as_percent_of_their_mean_size": 1.4}}}]}